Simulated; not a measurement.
{"material": "amorphous SiO₂/largely crystalline HfO₂ with an oxide layer of 50% Dy and 50% V", "family": "dipole layers between amorphous silica and largely crystalline hafnia", "design": {"dopant": "Dy", "codopant": "V", "share": 50}, "added_cations_1e14_per_cm2": {"Dy": 3.63, "V": 3.63}, "method": "Learned potentials made this structure. NEP89 quenched the two films, and PET-MAD relaxed them, and then, with every mass set to 25 u, melted the middle of the stack at 5000 K, held it at 3200 K for 4.5 ps, cooled it to 1400 K in 9 ps and then to 100 K, and relaxed it. r²SCAN in our DFT code at 500 eV (PAW, Γ point, dipole correction) then relaxed it for up to 12 steps, towards 0.12 eV/Å. Atoms tagged 0 stayed where the potentials put them, and those tagged 2 moved as one body. The undoped stacks' and crystalline oxides' values were calculated beforehand in our DFT code, with the same PAW files. A threshold shift is the vacuum step of a blank, which is the same stack with a layer of HfO₂, less this stack's. The learned potential is poor for open 4f shells, so it melted Y in place of Dy, and only the DFT relaxation tells the two apart. There Dy is trivalent, with its 4f electrons held in the core, so their levels are left out of the gap.", "check_against_measurements": "This method missed its check: for six elements, differences between mean shifts were 0.32 V off, where 0.25 was allowed and predicting no change gives 0.44. That supports a large change's direction, and not its size. The other quantities are unchecked. Measured with Dy alone, in other stacks: about −0.25 V from a 1 nm cap, of which an unknown share reached the interface (Van Elshocht et al., Journal of Vacuum Science and Technology B 27, 209, 2009). No measured shift was compared for V.", "limits": "There is no silicon channel, gate metal or fixed charge, and the layer was put at the interface by hand. The potentials have no explicit long-range electrostatics. PET-MAD's energies favour large dipoles more than r²SCAN's do, so it probably exaggerates differences between layers. The slab's free faces can set its gap. The melt's height is fixed by an assumed volume for each oxide, which the added thickness mostly repeats.", "note": "This is one small glass. Its step scatters from glass to glass by 0.6 to 1.2 V, depending on the layer, so only the mean of many is a prediction. A state's shares are as our DFT code divides it among the atoms, and another division would give other shares.", "caution": "Some of these results are doubtful; see the notes after them.", "zero_of_the_shifts": "The blank only adds HfO₂ to HfO₂, which should shift nothing, yet its vacuum step lies 0.26 ± 0.05 V from that of the stack with no layer, for an unknown cause. So the zero of these shifts is unsure by about that much, and those from the blank were mostly more negative than the measured ones.", "threshold_shift_of_all_cells_V": {"mean": -0.297, "standard_error": 0.083, "cells": 126, "mean_from_the_stack_with_no_layer": -0.037}, "r2SCAN": {"vacuum_step_hafnia_less_silica_eV": -0.755, "slab_gap_eV": 2.295, "highest_filled_state_shares": {"O": 0.93, "Si": 0.0, "Hf": 0.02, "Dy": 0.03, "V": 0.01}, "lowest_empty_state_shares": {"O": 0.26, "Si": 0.0, "Hf": 0.02, "Dy": 0.01, "V": 0.71}, "threshold_shift_V": -0.853, "largest_force_left_eV_per_angstrom": 2.202, "dopants": {"Dy": {"effective_coordination_number": 5.69, "oxygen_bond_angstrom": 2.296, "share_of_its_oxygens_on_Si": 0.18, "share_of_its_oxygens_on_Hf": 0.68}, "V": {"effective_coordination_number": 3.81, "oxygen_bond_angstrom": 1.718, "share_of_its_oxygens_on_Si": 0.25, "share_of_its_oxygens_on_Hf": 0.38}}, "Si_O_Si_bridges": 43, "oxygens_on_one_Si": 10, "O_O_bonds": 0}, "structure_from_the_learned_potentials": {"cell_angstrom": [10.5, 10.5, 30.0], "elements": "O O O Si O Si O Si O O O Si Si O Si O Si O O Si O O O Si Si O O O Si Si O Si O Si O Si O Si O Si O O Si O Si O O O O Si O O O O O O O O O O Si O Si O Si O O O O O Si O Hf Hf O Hf O O O O O O Hf O Hf Hf O Hf O Hf O O O O O Hf Hf Hf O O Hf O Hf O O O O Hf Hf O O O Hf O O O Hf O O Hf O O O Hf O O O O O O Hf O Hf O O O Hf O O Hf O O Hf O O Dy V O O O V O Dy O O O O Dy V O Dy O O O O O V O", "tags": "111010011010001111101001000000111001010101100100101101010011110010001110222112122122121111221112111212121121212122121122212221212111212212121221111111111111111111111111", "positions_angstrom": [[2.547, 5.683, 10.164], [4.1, 1.759, 12.479], [4.41, 0.826, 10.089], [3.048, 6.274, 8.726], [5.615, 6.135, 10.333], [3.704, 4.766, 6.26], [3.866, 1.414, 7.771], [2.973, 9.518, 17.536], [1.239, 1.584, 8.914], [5.513, 8.206, 5.646], [6.454, 5.01, 12.372], [8.765, 9.824, 6.578], [5.03, 0.634, 8.588], [2.208, 0.648, 5.822], [1.761, 9.143, 11.868], [5.962, 10.146, 12.015], [5.664, 7.343, 9.258], [8.282, 8.753, 12.101], [8.353, 1.708, 10.139], [8.962, 6.721, 6.77], [5.895, 7.624, 12.542], [8.94, 5.704, 8.049], [10.147, 10.12, 5.734], [2.379, 6.036, 11.766], [7.987, 1.631, 8.565], [7.657, 6.452, 5.799], [0.04, 3.918, 9.206], [5.44, 9.821, 7.696], [5.764, 9.775, 6.089], [8.961, 4.293, 8.846], [3.362, 8.731, 16.235], [6.738, 8.758, 11.672], [9.089, 0.662, 12.492], [3.611, 1.467, 6.17], [2.461, 5.691, 5.657], [5.424, 6.152, 11.951], [8.666, 0.412, 7.768], [9.565, 1.162, 11.051], [1.766, 6.825, 7.904], [0.988, 0.017, 9.284], [6.324, 6.992, 7.843], [7.919, 4.405, 10.117], [4.16, 2.259, 10.894], [6.371, 1.542, 8.638], [6.106, 6.777, 6.238], [8.953, 0.961, 17.095], [8.414, 3.063, 7.916], [5.112, 5.533, 5.834], [1.963, 9.865, 10.414], [1.471, 6.856, 6.295], [6.456, 8.52, 10.073], [10.083, 10.425, 10.098], [4.819, 0.511, 5.494], [3.902, 5.95, 12.414], [8.879, 8.308, 7.174], [7.94, 3.065, 12.374], [3.632, 4.993, 7.881], [3.628, 3.132, 5.848], [1.944, 7.585, 11.696], [2.722, 2.974, 10.468], [9.304, 9.651, 13.081], [0.384, 9.348, 12.696], [1.202, 9.896, 6.24], [1.726, 8.403, 5.761], [6.963, 3.851, 11.335], [1.096, 9.805, 7.845], [4.09, 7.516, 8.924], [7.354, 10.024, 5.762], [0.261, 2.26, 11.22], [5.543, 3.149, 10.817], [1.112, 2.833, 9.951], [10.402, 6.494, 6.028], [4.15, 9.424, 24.072], [9.406, 9.419, 24.084], [5.296, 0.671, 24.506], [3.189, 9.404, 20.429], [1.965, 5.886, 18.738], [0.37, 2.419, 22.688], [4.325, 0.585, 20.675], [5.622, 5.923, 22.687], [5.292, 4.174, 24.501], [4.609, 6.18, 18.714], [4.146, 5.92, 24.072], [8.152, 2.419, 22.501], [5.796, 0.689, 19.171], [1.488, 0.671, 22.97], [7.171, 9.497, 18.888], [0.479, 7.585, 19.249], [9.577, 4.194, 20.704], [8.375, 5.89, 20.364], [0.373, 9.421, 22.689], [8.148, 5.923, 22.501], [1.706, 0.476, 20.614], [7.06, 4.205, 20.73], [1.826, 2.532, 18.997], [1.482, 7.67, 22.966], [7.535, 5.879, 16.382], [3.272, 2.445, 20.35], [7.218, 6.108, 18.618], [2.856, 0.676, 24.445], [0.549, 0.878, 18.905], [0.05, 7.665, 24.499], [3.311, 5.986, 20.359], [5.292, 7.671, 24.503], [9.104, 7.097, 16.331], [7.021, 0.676, 20.877], [8.11, 0.671, 24.463], [5.902, 7.699, 18.977], [4.147, 2.42, 24.074], [4.614, 2.258, 18.844], [2.895, 5.917, 22.483], [9.998, 9.3, 18.648], [1.484, 4.169, 22.967], [2.901, 9.432, 22.484], [4.393, 9.661, 18.507], [5.628, 9.424, 22.693], [8.463, 2.471, 20.41], [2.389, 6.103, 15.62], [2.853, 4.172, 24.44], [9.404, 2.417, 24.084], [0.367, 5.918, 22.684], [9.544, 7.704, 20.668], [8.107, 7.672, 24.458], [6.738, 4.172, 22.983], [0.049, 4.168, 24.502], [7.222, 2.203, 18.842], [2.9, 2.419, 22.483], [4.26, 4.226, 20.485], [2.853, 7.673, 24.435], [9.561, 0.676, 20.45], [8.494, 9.469, 20.409], [9.909, 5.909, 18.901], [9.402, 5.917, 24.083], [7.021, 7.618, 20.763], [8.106, 4.17, 24.457], [8.156, 9.429, 22.502], [0.528, 4.177, 19.225], [0.054, 0.668, 24.504], [1.974, 0.282, 17.526], [6.742, 0.672, 22.987], [1.751, 7.615, 20.866], [5.626, 2.421, 22.694], [6.737, 7.672, 22.984], [1.76, 4.296, 20.85], [2.208, 8.615, 18.696], [5.696, 4.176, 18.698], [4.531, 0.103, 12.927], [4.99, 10.267, 14.44], [3.809, 4.245, 17.085], [7.8, 2.272, 15.08], [2.487, 5.202, 17.046], [8.645, 4.901, 14.703], [8.475, 9.15, 16.706], [1.364, 5.265, 12.723], [4.393, 7.804, 20.566], [3.09, 9.632, 12.722], [6.454, 7.997, 16.896], [5.03, 7.912, 15.218], [8.622, 3.302, 14.019], [8.913, 9.503, 14.6], [0.479, 5.145, 14.713], [10.26, 3.078, 14.087], [1.008, 4.306, 16.871], [6.032, 6.082, 15.189], [7.311, 3.889, 17.02], [9.87, 2.565, 18.838], [7.615, 1.982, 16.921], [6.34, 0.905, 16.939]]}, "structure_after_r2SCAN": {"cell_angstrom": [10.5, 10.5, 30.0], "elements": "O O O Si O Si O Si O O O Si Si O Si O Si O O Si O O O Si Si O O O Si Si O Si O Si O Si O Si O Si O O Si O Si O O O O Si O O O O O O O O O O Si O Si O Si O O O O O Si O Hf Hf O Hf O O O O O O Hf O Hf Hf O Hf O Hf O O O O O Hf Hf Hf O O Hf O Hf O O O O Hf Hf O O O Hf O O O Hf O O Hf O O O Hf O O O O O O Hf O Hf O O O Hf O O Hf O O Hf O O Dy V O O O V O Dy O O O O Dy V O Dy O O O O O V O", "tags": "111010011010001111101001000000111001010101100100101101010011110010001110222112122122121111221112111212121121212122121122212221212111212212121221111111111111111111111111", "positions_angstrom": [[2.553, 5.747, 10.184], [4.087, 1.966, 12.411], [4.434, 0.828, 10.094], [3.048, 6.274, 8.726], [5.686, 6.1, 10.251], [3.704, 4.766, 6.26], [3.866, 1.414, 7.771], [3.036, 9.014, 17.043], [1.26, 1.586, 8.846], [5.513, 8.206, 5.646], [6.539, 4.902, 12.317], [8.765, 9.824, 6.578], [5.03, 0.634, 8.588], [2.208, 0.648, 5.822], [1.877, 9.184, 11.843], [5.728, 9.984, 12.409], [5.649, 7.37, 9.249], [8.176, 8.814, 11.876], [8.367, 1.633, 10.127], [8.962, 6.721, 6.77], [5.981, 7.422, 12.604], [8.94, 5.704, 8.049], [10.147, 10.12, 5.734], [2.512, 6.165, 11.772], [7.987, 1.631, 8.565], [7.657, 6.452, 5.799], [0.04, 3.918, 9.206], [5.44, 9.821, 7.696], [5.764, 9.775, 6.089], [8.961, 4.293, 8.846], [3.505, 8.323, 15.714], [6.569, 8.763, 11.757], [9.298, 0.566, 12.462], [3.611, 1.467, 6.17], [2.461, 5.691, 5.657], [5.522, 6.017, 11.843], [8.666, 0.412, 7.768], [9.624, 1.098, 10.98], [1.766, 6.825, 7.904], [1.046, 0.024, 9.264], [6.324, 6.992, 7.843], [7.98, 4.367, 10.143], [4.172, 2.303, 10.819], [6.371, 1.542, 8.638], [6.106, 6.777, 6.238], [9.353, 0.192, 16.841], [8.414, 3.063, 7.916], [5.112, 5.533, 5.834], [2.043, 9.898, 10.379], [1.471, 6.856, 6.295], [6.226, 8.601, 10.152], [10.128, 10.381, 10.027], [4.819, 0.511, 5.494], [4.018, 5.794, 12.399], [8.879, 8.308, 7.174], [7.918, 2.831, 12.3], [3.632, 4.993, 7.881], [3.628, 3.132, 5.848], [2.56, 7.762, 11.725], [2.739, 3.019, 10.353], [9.352, 9.462, 12.853], [0.364, 9.004, 12.399], [1.202, 9.896, 6.24], [1.726, 8.403, 5.761], [7.012, 3.725, 11.299], [1.096, 9.805, 7.845], [4.09, 7.516, 8.924], [7.354, 10.024, 5.762], [0.298, 2.21, 11.128], [5.572, 3.165, 10.688], [1.136, 2.835, 9.879], [10.402, 6.494, 6.028], [4.287, 8.834, 23.591], [9.544, 8.829, 23.603], [5.433, 0.081, 24.025], [3.249, 8.848, 19.934], [2.051, 5.297, 18.352], [0.507, 1.829, 22.207], [4.465, -0.007, 20.245], [5.759, 5.333, 22.206], [5.43, 3.583, 24.02], [4.636, 5.588, 18.115], [4.283, 5.33, 23.591], [8.289, 1.829, 22.02], [5.874, 0.09, 18.757], [1.624, 0.081, 22.489], [7.218, 8.89, 18.42], [0.581, 7.006, 18.809], [9.718, 3.616, 20.255], [8.483, 5.315, 19.926], [0.51, 8.83, 22.208], [8.285, 5.332, 22.02], [1.871, -0.071, 20.136], [7.18, 3.62, 20.262], [1.796, 1.958, 18.496], [1.619, 7.079, 22.485], [7.692, 5.29, 16.119], [3.295, 1.814, 19.845], [7.275, 5.508, 18.214], [2.993, 0.085, 23.964], [0.502, 0.35, 18.256], [0.186, 7.075, 24.018], [3.433, 5.384, 19.899], [5.429, 7.081, 24.022], [9.366, 6.52, 15.855], [7.161, 0.051, 20.412], [8.248, 0.081, 23.982], [5.977, 7.096, 18.505], [4.284, 1.83, 23.593], [4.653, 1.615, 18.353], [3.032, 5.327, 22.002], [10.044, 8.656, 18.225], [1.621, 3.579, 22.486], [3.038, 8.842, 22.004], [4.44, 9.16, 18.02], [5.764, 8.834, 22.212], [8.558, 1.933, 19.956], [2.807, 5.725, 15.346], [2.99, 3.582, 23.96], [9.541, 1.826, 23.603], [0.504, 5.328, 22.203], [9.665, 7.117, 20.25], [8.244, 7.081, 23.977], [6.875, 3.581, 22.502], [0.186, 3.578, 24.021], [7.262, 1.607, 18.456], [3.037, 1.828, 22.002], [4.361, 3.614, 19.944], [2.99, 7.083, 23.954], [9.674, 0.148, 19.889], [8.605, 8.89, 19.933], [9.963, 5.357, 18.423], [9.539, 5.327, 23.602], [7.132, 7.036, 20.283], [8.243, 3.58, 23.976], [8.293, 8.838, 22.021], [0.611, 3.641, 18.747], [0.191, 0.078, 24.024], [1.996, -0.264, 17.012], [6.879, 0.082, 22.506], [1.886, 7.058, 20.39], [5.764, 1.831, 22.213], [6.874, 7.082, 22.503], [1.89, 3.681, 20.369], [2.285, 8.042, 18.161], [5.753, 3.529, 18.175], [4.325, 0.356, 13.159], [4.574, 10.92, 14.675], [3.866, 3.536, 16.661], [8.599, 1.804, 14.948], [2.712, 4.677, 16.677], [8.712, 4.471, 14.451], [8.552, 8.594, 16.338], [1.354, 5.6, 12.669], [4.501, 7.219, 20.021], [2.822, 9.997, 12.893], [6.579, 7.34, 16.392], [4.841, 6.78, 14.929], [8.987, 2.939, 13.75], [9.021, 9.13, 14.349], [0.414, 5.216, 14.585], [10.618, 3.128, 13.665], [1.127, 4.001, 16.407], [5.977, 5.052, 15.235], [7.632, 3.297, 16.735], [9.791, 2.141, 18.199], [8.082, 1.457, 16.677], [6.835, 0.403, 16.428]]}, "notes_on_the_results": {"known_limit": "Where our DFT code holds a lanthanide's 4f shell in the core, it uses pslibrary's PAW files with an added f projector. That projector was set by agreement with VASP, so a repeat in VASP isn't wholly independent. "}, "run_times": ["melt and quench of 2 cells with the learned potential PET-MAD, 64 runs (168 atoms): 2,543 to 5,725 s each on 4 vCPUs (AMD EPYC, Intel Xeon).", "r²SCAN relaxation in our DFT code, 128 runs (168 atoms): 115 to 1,198 s each on 16 vCPUs (AMD EPYC, Intel Xeon).", "HSE06 single point in our DFT code, 4 runs (168 atoms): 693 to 1,513 s each on 16 vCPUs (AMD EPYC, Intel Xeon)."]}